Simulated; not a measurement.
{"formula": "Ba3Cu2Sb4", "space_group": "C2/m", "property": "Bader charges", "method": {"name": "r²SCAN+rVV10, with Bader's analysis of the density", "program": "our DFT code", "known_error": "In our tests on over 100 crystals, our DFT code's and VASP's mean charges of an element differed by 0.01 e in the median, and by about 0.3 e at most, in perchlorates, where our DFT code's match a calculation with all the electrons."}, "notes": ["Sites are numbered by element in the order of the structure's list, and are given only where an element's atoms differ by 0.05 e or more.", "A Bader charge is not an oxidation state: in a salt it's usually smaller, and in an alloy it also counts how the atoms share the space.", "Our own script averages the atoms' charges, and gives any maximum of the density on a bond between two like atoms of a non-metal or metalloid to those atoms.", "Electrons between the atoms, as in an electride, count as an atom's unless the density has a maximum there.", "The values leave out spin–orbit coupling.", "The remaining notes are on the crystal's structure and ground state.", "The ground state's two gaps alone don't show whether spin–orbit coupling has inverted the bands."], "caution": "The crystal's structure or ground state is in some doubt; see the notes after the results.", "structure": {"cell": {"a": 12.873, "b": 4.611, "c": 9.742, "beta": 101.92}, "sites": [["Ba", "2a", 0, 0, 0], ["Ba", "4i", 0.3576, 0, 0.3426], ["Cu", "4i", 0.3752, 0, 0.7212], ["Sb", "4i", 0.0839, 0, 0.3633], ["Sb", "4i", 0.2812, 0, 0.926]], "relaxed_in": "r²SCAN+rVV10", "starting_structure": "a calculated one from the Alexandria database"}, "values": {"mean_charges_e": {"Ba": 1.31, "Cu": -0.21, "Sb": -0.87}, "charges_of_unlike_sites_e": {"Sb1": -1.06, "Sb2": -0.69}, "mean_basin_volumes_Å3": {"Ba": 28.9, "Cu": 20.6, "Sb": 38.7}}, "ground_state": {"method": "r²SCAN+rVV10", "program": "our DFT code", "energy_above_hull_meV_per_atom": 38, "magnetic_order": "none"}, "notes_on_the_results": {"notes": ["The remaining notes are on the crystal's structure and ground state.", "The ground state's bands, in r²SCAN+rVV10, touch or overlap only slightly, and that functional can close a real gap."]}, "run_times": {"this_property": ["Our DFT code, r²SCAN+rVV10 single point with Bader charges (9 atoms, 384 k-points): 23 s on 16 vCPUs (AMD EPYC)."]}}